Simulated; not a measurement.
{"formula": "Ca3Nb4O12F2", "space_group": "R-3m", "property": "infrared spectrum", "method": {"name": "r²SCAN, from the harmonic vibrations at Γ and the Born charges", "program": "dft", "known_error": "In our tests of r²SCAN on 200 measured infrared and Raman lines of 41 crystals, half of the frequencies were within 1.6% and nine in ten within 7%, soft ones worst, but no intensity was compared with a measurement."}, "notes": ["By symmetry, the optical modes are 5A1g + 7Eg, seen in Raman spectra alone; 9A2u + 13Eu, seen in infrared spectra alone; and 4A1u + 2A2g, seen in neither.", "Only a few kinds of bond are examined in naming a mode's motion, so it may also stretch others.", "The lines are at their harmonic, transverse frequencies, and a negative one is imaginary. Stability away from Γ wasn't calculated. Intensities are areas, averaged over directions and for a mole of the formula as it's written. A relative one has the largest as 100, and is null where symmetry forbids the line. Brackets give the direction of the field that is absorbed. Only the main shares of the kinetic energy are given.", "The remaining notes are on the crystal's structure and ground state.", "In a wide-gap oxide of Ti, V, Nb, Ta, Mo or W, the gap in r²SCAN is typically 0 to 15% below the measured edge of absorption, by our tests."], "caution": "Some of these results are doubtful; see the notes after them.", "structure": {"cell": {"a": 7.425, "c": 17.81}, "sites": [["Ca", "9d", 0.5, 0, 0.5], ["Nb", "3b", 0, 0, 0.5], ["Nb", "9e", 0.5, 0, 0], ["O", "18h", 0.1234, 0.8766, 0.6913], ["O", "18h", 0.1304, 0.8696, 0.4417], ["F", "6c", 0, 0, 0.1379]], "relaxed_in": "r²SCAN", "starting_structure": "a calculated one from the Materials Project"}, "values": {"infrared_active_lines": 22, "strongest_line_cm-1": null, "as_calculated_for_the_unstable_structure": {"strongest_line_cm-1": null, "its_intensity_km_per_mol": null, "total_intensity_km_per_mol": 42635, "highest_polar_longitudinal_frequency_cm-1": 789, "lines": [{"frequency_cm-1": -124, "symmetry": "Eu (⊥ c)", "relative_intensity": 100, "raman_active": false, "kinetic_energy": "Nb 61%, O 33%", "motion": "stretches Nb–O"}, {"frequency_cm-1": -108, "symmetry": "A1u", "relative_intensity": null, "raman_active": false, "kinetic_energy": "Nb 97%"}, {"frequency_cm-1": -48, "symmetry": "A2u (∥ c)", "relative_intensity": 43, "raman_active": false, "kinetic_energy": "Nb 53%, O 40%"}, {"frequency_cm-1": -33, "symmetry": "Eu (⊥ c)", "relative_intensity": 12, "raman_active": false, "kinetic_energy": "Nb 79%"}, {"frequency_cm-1": 60, "symmetry": "Eu (⊥ c)", "relative_intensity": 2, "raman_active": false, "kinetic_energy": "Ca 83%"}, {"frequency_cm-1": 69, "symmetry": "A1u", "relative_intensity": null, "raman_active": false, "kinetic_energy": "Ca 97%"}, {"frequency_cm-1": 93, "symmetry": "A2u (∥ c)", "relative_intensity": 6, "raman_active": false, "kinetic_energy": "Ca 77%"}, {"frequency_cm-1": 98, "symmetry": "Eu (⊥ c)", "relative_intensity": 13, "raman_active": false, "kinetic_energy": "Ca 70%, O 16%"}, {"frequency_cm-1": 133, "symmetry": "Eu (⊥ c)", "relative_intensity": 0, "raman_active": false, "kinetic_energy": "O 44%, Ca 26%, Nb 23%"}, {"frequency_cm-1": 158, "symmetry": "A2u (∥ c)", "relative_intensity": 0, "raman_active": false, "kinetic_energy": "F 77%"}, {"frequency_cm-1": 159, "symmetry": "Eu (⊥ c)", "relative_intensity": 4, "raman_active": false, "kinetic_energy": "Ca 36%, O 24%, Nb 22%"}, {"frequency_cm-1": 192, "symmetry": "A1g", "relative_intensity": null, "raman_active": true, "kinetic_energy": "F 99%"}, {"frequency_cm-1": 211, "symmetry": "Eu (⊥ c)", "relative_intensity": 0, "raman_active": false, "kinetic_energy": "O 93%"}, {"frequency_cm-1": 220, "symmetry": "A2g", "relative_intensity": null, "raman_active": false, "kinetic_energy": "O 100%"}, {"frequency_cm-1": 220, "symmetry": "A1u", "relative_intensity": null, "raman_active": false, "kinetic_energy": "O 98%"}, {"frequency_cm-1": 222, "symmetry": "Eu (⊥ c)", "relative_intensity": 0, "raman_active": false, "kinetic_energy": "O 96%"}, {"frequency_cm-1": 234, "symmetry": "Eg", "relative_intensity": null, "raman_active": true, "kinetic_energy": "O 100%"}, {"frequency_cm-1": 268, "symmetry": "A2u (∥ c)", "relative_intensity": 2, "raman_active": false, "kinetic_energy": "O 81%, Nb 16%"}, {"frequency_cm-1": 295, "symmetry": "A1g", "relative_intensity": null, "raman_active": true, "kinetic_energy": "O 100%"}, {"frequency_cm-1": 295, "symmetry": "Eg", "relative_intensity": null, "raman_active": true, "kinetic_energy": "O 98%"}, {"frequency_cm-1": 330, "symmetry": "Eg", "relative_intensity": null, "raman_active": true, "kinetic_energy": "O 94%"}, {"frequency_cm-1": 332, "symmetry": "A2u (∥ c)", "relative_intensity": 0, "raman_active": false, "kinetic_energy": "O 65%, Nb 19%"}, {"frequency_cm-1": 356, "symmetry": "Eg", "relative_intensity": null, "raman_active": true, "kinetic_energy": "F 80%, O 20%"}, {"frequency_cm-1": 359, "symmetry": "Eu (⊥ c)", "relative_intensity": 64, "raman_active": false, "kinetic_energy": "Nb 55%, O 42%", "motion": "stretches Nb–O"}, {"frequency_cm-1": 361, "symmetry": "A2u (∥ c)", "relative_intensity": 11, "raman_active": false, "kinetic_energy": "Nb 52%, O 24%, Ca 20%"}, {"frequency_cm-1": 383, "symmetry": "A2u (∥ c)", "relative_intensity": 20, "raman_active": false, "kinetic_energy": "Nb 48%, O 29%, Ca 22%", "motion": "stretches Nb–O"}, {"frequency_cm-1": 388, "symmetry": "Eu (⊥ c)", "relative_intensity": 2, "raman_active": false, "kinetic_energy": "F 61%, Ca 38%"}, {"frequency_cm-1": 408, "symmetry": "A2u (∥ c)", "relative_intensity": 0, "raman_active": false, "kinetic_energy": "O 39%, Ca 35%, Nb 24%"}, {"frequency_cm-1": 442, "symmetry": "A1g", "relative_intensity": null, "raman_active": true, "kinetic_energy": "O 99%"}, {"frequency_cm-1": 457, "symmetry": "Eg", "relative_intensity": null, "raman_active": true, "kinetic_energy": "O 88%"}, {"frequency_cm-1": 473, "symmetry": "Eu (⊥ c)", "relative_intensity": 1, "raman_active": false, "kinetic_energy": "Nb 52%, O 44%", "motion": "stretches Nb–O"}, {"frequency_cm-1": 486, "symmetry": "A1u", "relative_intensity": null, "raman_active": false, "kinetic_energy": "O 100%", "motion": "stretches Nb–O"}, {"frequency_cm-1": 499, "symmetry": "A1g", "relative_intensity": null, "raman_active": true, "kinetic_energy": "O 100%"}, {"frequency_cm-1": 519, "symmetry": "Eu (⊥ c)", "relative_intensity": 12, "raman_active": false, "kinetic_energy": "O 74%, Nb 22%", "motion": "stretches Nb–O"}, {"frequency_cm-1": 539, "symmetry": "A2u (∥ c)", "relative_intensity": 8, "raman_active": false, "kinetic_energy": "O 75%, Nb 21%", "motion": "stretches Nb–O"}, {"frequency_cm-1": 571, "symmetry": "A2g", "relative_intensity": null, "raman_active": false, "kinetic_energy": "O 100%", "motion": "stretches Nb–O"}, {"frequency_cm-1": 579, "symmetry": "Eu (⊥ c)", "relative_intensity": 2, "raman_active": false, "kinetic_energy": "O 99%", "motion": "stretches Nb–O"}, {"frequency_cm-1": 605, "symmetry": "Eg", "relative_intensity": null, "raman_active": true, "kinetic_energy": "O 100%", "motion": "stretches Nb–O"}, {"frequency_cm-1": 871, "symmetry": "Eg", "relative_intensity": null, "raman_active": true, "kinetic_energy": "O 100%", "motion": "stretches Nb–O"}, {"frequency_cm-1": 880, "symmetry": "A1g", "relative_intensity": null, "raman_active": true, "kinetic_energy": "O 100%", "motion": "stretches Nb–O"}]}}, "ground_state": {"method": "r²SCAN", "program": "dft", "energy_above_hull_meV_per_atom": 39, "magnetic_order": "none"}, "notes_on_the_results": {"notes": ["The mode at 124i cm⁻¹ would give the strongest line if its frequency were real. No line or strength counts as a value, since the structure is unstable.", "The Born charges, as means over directions and each element's atoms, are 2.48 for Ca, 8.19 for Nb, −3.14 for O and −1.28 for F. A line's dipole needn't follow from the mean Born charges, since their principal values run from 6.85 to 10.58 for Nb, from −6.50 to −1.20 for O and from −1.49 to −0.85 for F.", "An imaginary frequency means that in r²SCAN the crystal would distort along that vibration. Moving the atoms along the vibration at 124i cm⁻¹ would lower the space group to Cm or C2, or further, depending on how its components are combined.", "The remaining notes are on the crystal's structure and ground state.", "Another structure of this formula, in space group P4_332, lies 17 meV per atom below the crystal."]}, "run_times": {"this_property": ["r²SCAN DFPT Γ-point phonons, permittivity and Born charges with their ground state (21 atoms, 50 k-points, further k-points of its own for the field's response): 5 s on one H100 GPU."]}}